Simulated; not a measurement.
{"formula": "BaMnGe2Cl8", "space_group": "P-1", "property": "magnetic ordering temperature, exchange couplings and magnons", "method": {"name": "r²SCAN+U+rVV10 (U = 1.7 eV on Mn) fit to collinear orders' energies, with a classical Monte Carlo", "program": "The DFT code and UppASD 6.0.2", "known_error": "On oxides and fluorides with a U it was mostly too low, and came within a quarter of the measured ordering temperature for 7 of 9 in our first test but only 1 of 11 in a second, where it gave 0.1 to 2 times the measured one, and it was far too high for a ferromagnetic iodide."}, "notes": ["These values belong to the calculated collinear order, which may well not be the real one, and another order would have others.", "The couplings are from the energies of collinear orders, with the relaxed crystal held. 14 runs were made, in cells of up to 24 atoms. The k-meshes have 16 to 18 points.", "The Curie–Weiss temperature is much rougher than an ordering temperature, and can have the wrong sign where couplings compete.", "With the same couplings, quantum spins S would have mean-field and Curie–Weiss temperatures (S + 1)/S times as large as these classical ones.", "With a U the couplings and magnons may still be too strong. Classical spins order too low, which can hide that in the temperature.", "The remaining notes are on the crystal's structure and ground state.", "In our tests on five chlorides and bromides, the gap in r²SCAN with a U was up to 1.5 eV too narrow.", "r²SCAN+U+rVV10 can choose the wrong magnetic order, or give one to a crystal that really has none."], "caution": "Some of these results are doubtful; see the notes after them.", "values": {"curie_temperature_K": null}, "structure": {"cell": {"a": 5.705, "b": 7.313, "c": 8.251, "alpha": 81.71, "beta": 84.59, "gamma": 72.38}, "sites": [["Ba", "1a", 0, 0, 0], ["Mn", "1b", 0, 0, 0.5], ["Ge", "2i", 0.4012, 0.3475, 0.6736], ["Cl", "2i", 0.0023, 0.2903, 0.6682], ["Cl", "2i", 0.2078, 0.7518, 0.7165], ["Cl", "2i", 0.3743, 0.9975, 0.3184], ["Cl", "2i", 0.3875, 0.2935, 0.9567]], "relaxed_in": "r²SCAN+U+rVV10 (U = 1.7 eV on Mn)", "starting_structure": "a calculated one from the Alexandria database"}, "ground_state": {"method": "r²SCAN+U+rVV10", "program": "dft", "energy_above_hull_meV_per_atom": 58, "magnetic_order": "ferromagnetic", "kind_of_order_is_decided_in_this_method": false}, "notes_on_the_results": {"notes": ["The fit is too poor for any of the figures below to be given as a value. Such a misfit comes from couplings of more than two spins, from orbitals that are filled differently in different orders, or from longer couplings than could be fitted.", "They are fitted to E = −Σ J e·e over pairs of unit vectors, so a positive J favours parallel spins. There are 4 couplings, out to 8.3 Å, which take in those of longer bonds. Of the couplings, 1 is too small to tell from none, and taken as none. The fit misses the energies by 0.01 meV per spin, where those energies span 0.17 meV per spin. The spins are Mn 5.0 μB, by the orders' net moments.", "The chief couplings in meV, each with the first atom's number of such neighbours: Mn–Mn +0.06 (2 at 5.71 Å), −0.03 (2 at 7.31 Å), −0.03 (2 at 7.80 Å).", "All of one atom's couplings add up to: Mn 0.00 meV.", "Cooled in UppASD, the model ends in a spiral or canted state, 0.11 meV per spin below this order. That gain is 98.2% of the cooled state's energy. In that state the Mn–Mn pairs at 7.31 Å that are parallel in this order have a mean cosine of −1.00, and the Mn–Mn pairs at 7.80 Å that are parallel in this order have a mean cosine of −1.00.", "In a classical Monte Carlo (UppASD) the cooled state orders at 0.40 K, against 0.85 K in mean field. That state isn't the collinear order that was calculated. In one direction its order has next to no stiffness, since its layers or chains are hardly coupled or since couplings cancel, and a lone layer or chain of such spins never quite orders. So the Monte Carlo's figure is only an estimate: the temperature at which the order spreads across the finite sample that was simulated, or across one of its layers. Whether and where the real crystal orders would depend on its anisotropy and on quantum fluctuations, which are left out. The Curie–Weiss temperature is +0.01 K for these classical spins.", "The remaining notes are on the crystal's structure and ground state.", "The magnetic order is undecided, since the lowest states are too close to rank with confidence.", "The gap depends on the order: in r²SCAN+U+rVV10 and on the same k-points, another state, with opposed spins and no net moment, has a gap that is 0.05 eV wider."]}, "run_times": {"this_property": ["r²SCAN+U+rVV10 single point, 14 runs (24 atoms, spin-polarised): from 11 s (16 k-points) to 33 s (18 k-points) on 16 vCPUs (Intel Xeon), summing to 3.8 min.", "UppASD, classical Heisenberg Monte Carlo temperature scan with the model's ground state (1 spin and 3 couplings per cell, supercells of some thousands of spins): 24 s on 16 vCPUs (AMD EPYC).", "Together these used 67 vCPU-minutes."]}}